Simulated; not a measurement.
{"property": "core-level binding energies and their shifts (XPS)", "surface": "α-cristobalite SiO₂(101) with 4.9 single silanols per nm²", "species": "Hf(OEt)4 (tetraethoxohafnium), adsorbed whole. Its Hf is bonded to 1 H and 2 O of the surface. It accepts 3 hydrogen bonds.", "structure_from": "r²SCAN+rVV10 in our DFT code relaxed it, after a search with a learned potential. It's the lowest structure found in which the adsorbate stays whole, but the search also met a lower product of a reaction. In that functional it lies at -1.75 eV from the clean slab and the free adsorbate.", "series": ["Core levels after adsorption of compounds of Hf on α-cristobalite SiO₂(101) with 4.9 single silanols per nm², changing the ligands", "Core levels after adsorption of the compounds M(OEt)4 on α-cristobalite SiO₂(101) with 4.9 single silanols per nm², changing the central atom M", "Core levels after adsorption of Hf(OEt)4 on hydroxylated crystalline oxides, changing the oxide", "Core levels after adsorption of Hf(OEt)4 on the metals, nitrides and oxides that meet in selective deposition, changing the surface"], "slab": "The slab was cut from the bulk crystal, with two sheets of tetrahedra. Its lowest layers are held at the bulk's places, and their cut bonds are capped with H. Its top was annealed with the learned potential PET-MAD-S 1.6, and r²SCAN+rVV10 then chose among several forms. Here its cell has 68 O, 32 Si, 36 H, Hf and 8 C in all, on 1.63 nm², which makes 0.61 of the added species per nm².", "definition": "A binding energy is the energy that takes one electron out of that atom's core shell, with the other electrons relaxed and the nuclei held, as in the main line of an X-ray photoelectron spectrum (XPS). It counts from the clean face's vacuum level, with the substrate's own lines held where they are on the clean face, as spectra are aligned in practice. A measured spectrum counts from the sample's Fermi level, and so lies several eV lower, so it's the distances between the lines here, the substrate's included, that compare with one. A shift is this line less the other, so that a positive one is a higher binding energy. Its initial-state part is the change in the depth of the shell's Kohn–Sham level without a hole, and its final-state part is the rest, which is negative where the hole is better screened. Satellites, multiplets and vibrations are left out.", "method": "Plane-wave PAW DFT in VASP 6.6.1, in r²SCAN, HSE06 and PBEsol, all on that one structure, with a cutoff of 450 eV, real-space projectors, Gaussian smearing of 0.05 eV, the Γ point, and the Coulomb kernel cut off across the vacuum. The PAW files are O, Si_GW, H, Hf_sv_GW and C. Each energy is the difference of two self-consistent total energies, with and without the hole (ΔSCF). The hole is spherical and has no spin, and the rest of the core is frozen. The runs have no spin. The electron leaves the slab. Our own classical correction turns the thin slab, with a hole in every cell, into a thick solid with one hole. It treats the hole as a charge in a layered dielectric (after Komsa and Pasquarello, Phys. Rev. Lett. 110, 095505, 2013), whose permittivity is the slab's own answer to a field in r²SCAN. With a hole the bands' fillings are held, with few or no empty bands, so VASP's warnings of too few bands and of their order are expected. The energy is minimised until a step gains under 3 meV, or for at most 16 steps (twice, if those still gain over 30), in PBEsol from the ground state's orbitals, and then in each other functional from the last one's. That aims at the state which grows out of the ground state, though where the hole pulls an empty level down, electrons can drift into it. Charges are Bader's, from critic2, and count the hole's own. They're only a rough guide to a shift, since a hole makes its atom's basin swell, and the border between two atoms of one element moves easily. So a species' gain of Bader electrons overstates what the hole draws from the slab, most of all where its atom is bonded to the surface. A bond here is a distance within about 0.4 Å of the sum of two covalent radii.", "scale": "The calculation gives only differences, so each functional is made to match one measured line of each element, which no shift depends on: Hf 4f7/2 at 14.2 eV from the Fermi level in hafnium (as given by the X-Ray Data Booklet), with HSE06 made to match r²SCAN on HfCl4 gas instead; O 1s at 539.9 eV in H2O gas (as given by Ozaki et al., 2016); C 1s at 290.84 eV in CH4 gas (as given by Wang and Chong, 2025); Si 2p3/2 at 107.1 eV in SiH4 gas (our estimate from the 107.3 eV that Ozaki et al., 2016 give for Si 2p, which we take for the doublet's centre). ", "known_errors": "Our lab check was on OH, water and small molecules on oxides, half of them on TiO₂. r²SCAN missed 14 measured shifts between two lines of one element in one sample by 0.30 eV on average, or 11% of their mean size (HSE06 by 0.31 eV and PBEsol by 0.29 eV), and by 1.1 at most, and had the right sign in 14 of the 14 of 0.2 eV or more. It missed 4 distances between lines of unlike elements by 0.34 eV on average, or 0.16% (HSE06 by 0.26 eV and PBEsol by 0.53 eV), and by 0.5 at most. That met our own marks. It had no case like this one, with such a species on this sort of substrate, so these values' errors may be larger. A transition metal's own line in a compound is less sure: r²SCAN missed 6 measured shifts of Ti, Cr, Fe and Co between gases by 0.45 eV on average, or 18% (HSE06 by 0.30 eV). The scale of Hf is set in a metallic crystal, and carries over to other materials less well. On such scales r²SCAN's binding energies of gases were off from measurements by -0.1 to +0.1 eV for Sn, -1.2 to -0.3 eV for Ti, -1.1 to -0.3 eV for Cr, +0.3 to +0.4 eV for Fe and +0.2 to +0.9 eV for Co (at most 0.3%), and no other element was tested. A distance between such a line and another element's has that error too, and shifts between like compounds should be surer. On the molecules by which we chose the PAW files, r²SCAN's shifts differed on average from those of all-electron PySCF, whose whole core relaxes, by 0.04 eV for Hf (2%; 3 molecules; 0.25 eV in the final-state part alone), 0.03 eV for O (2%; 8 molecules; 0.05 eV in the final-state part alone), 0.05 eV for C (1%; 10 molecules; 0.03 eV in the final-state part alone) and 0.18 eV for Si (7%; 6 molecules; 0.11 eV in the final-state part alone). In tests on a few insulators and semiconductors, a line moved by 0.03 eV on average and 0.16 at most with the holes twice as far apart, at the same coverage (21 holes, in PBEsol); by 0.03 eV on average and 0.10 at most with a thicker slab (9 holes, in PBEsol); by 0.01 eV on average and 0.08 at most with a finer k-mesh (15 holes, in PBEsol); by 0.03 eV on average and 0.13 at most with a cutoff of 600 eV and exact projectors (9 holes, in r²SCAN). Between our thin slabs of one compound, the distance of the substrate's own lines from each other varies by up to about 0.4 eV (0.7 in SrTiO₃). No shift of a surface species from a free molecule was checked against measurements, and such a one also has the error of the face's vacuum level. The lines are for this coverage, and include the field of the species in the other cells. In three PBEsol tests outside metals, a quarter of the coverage moved a line by 0.14 to 0.37 eV, or 14 to 27% of the species' change to the vacuum level. A line also depends on its structure: bonds 0.02 Å shorter moved one molecule's Hf 4f by 0.22 eV.", "substrate": {"about": "Its own lines are of a hole on one atom near the clean slab's middle, which is only 4 Å under its outermost atoms, moved by their initial-state shifts to the mean of that element's atoms there.", "binding_energy_eV": {"Si 2p3/2": {"r²SCAN": 108.64, "HSE06": 108.69, "PBEsol": 108.4}, "O 1s": {"r²SCAN": 537.97, "HSE06": 537.95, "PBEsol": 537.94}}, "electronic_permittivity_in_the_slab's_middle_in_r²SCAN": 2.2, "change_of_the_vacuum_level_from_the_clean_face's_in_r²SCAN_eV": -0.23}, "lines": [{"line": "Hf 4f7/2", "atom": "Hf1", "which_is": "Hf in Hf(OEt)4, bonded to 4 O, and to 2 O of the surface", "atoms_like_it_with_itself": 1, "bond_lengths_ang": {"O": [1.9, 1.92, 2.0, 2.17], "surface O": [2.35, 2.42]}, "height_over_the_clean_face's_outermost_heavy_atom_ang": 1.6, "binding_energy_eV": {"r²SCAN": 21.72, "HSE06": 21.75, "PBEsol": 21.36}, "shifts": [{"from": "free Hf(OEt)4's Hf bonded to 4 O", "eV": {"r²SCAN": 0.37, "HSE06": 0.38, "PBEsol": 0.33}, "initial-state_part_in_r²SCAN_eV": 1.03, "final-state_part_in_r²SCAN_eV": -0.66}], "in_r²SCAN": {"bader_charge_without_and_with_the_hole_e": [2.61, 2.75], "species'_gain_of_bader_electrons_with_the_hole": 0.15, "correction_for_the_hole's_images_already_included_eV": 2.24}}, {"line": "O 1s", "atom": "O2", "which_is": "O in Hf(OEt)4, bonded to C and Hf", "atoms_like_it_with_itself": 4, "bond_lengths_ang": {"C": [1.42], "Hf": [2.0]}, "hydrogen_bonds": ["accepted from O, 1.66 Å from the H"], "height_over_the_clean_face's_outermost_heavy_atom_ang": 1.1, "binding_energy_eV": {"r²SCAN": 536.44, "HSE06": 536.41, "PBEsol": 536.55}, "shifts": [{"from": "the substrate's own line", "eV": {"r²SCAN": -1.53, "HSE06": -1.54, "PBEsol": -1.39}, "initial-state_part_in_r²SCAN_eV": -0.89, "final-state_part_in_r²SCAN_eV": -0.64}, {"from": "free Hf(OEt)4's O bonded to C and Hf (the mean of 4 such atoms, at 536.63 eV in r²SCAN, which lie from 536.56 to 536.74)", "eV": {"r²SCAN": -0.19, "HSE06": -0.2, "PBEsol": -0.19}, "initial-state_part_in_r²SCAN_eV": 0.51, "final-state_part_in_r²SCAN_eV": -0.7}], "in_r²SCAN": {"bader_charge_without_and_with_the_hole_e": [-1.23, -0.71], "species'_gain_of_bader_electrons_with_the_hole": 0.11, "range_of_the_like_atoms'_initial-state_shifts_from_this_one_eV": [-0.19, 0.23], "correction_for_the_hole's_images_already_included_eV": 2.19}}, {"line": "C 1s", "atom": "C3", "which_is": "C in Hf(OEt)4, bonded to 2 H, O and C", "atoms_like_it_with_itself": 4, "bond_lengths_ang": {"H": [1.1, 1.1], "O": [1.4], "C": [1.52]}, "height_over_the_clean_face's_outermost_heavy_atom_ang": 2.7, "binding_energy_eV": {"r²SCAN": 291.56, "HSE06": 291.59, "PBEsol": 291.55}, "shifts": [{"from": "free Hf(OEt)4's C bonded to 2 H, O and C", "eV": {"r²SCAN": -0.29, "HSE06": -0.31, "PBEsol": -0.3}, "initial-state_part_in_r²SCAN_eV": 0.3, "final-state_part_in_r²SCAN_eV": -0.59}], "in_r²SCAN": {"bader_charge_without_and_with_the_hole_e": [0.58, -0.53], "species'_gain_of_bader_electrons_with_the_hole": 0.06, "range_of_the_like_atoms'_initial-state_shifts_from_this_one_eV": [-0.03, 0.21], "correction_for_the_hole's_images_already_included_eV": 2.29}}, {"line": "C 1s", "atom": "C4", "which_is": "C in Hf(OEt)4, bonded to 3 H and C", "atoms_like_it_with_itself": 4, "bond_lengths_ang": {"H": [1.09, 1.09, 1.09], "C": [1.51]}, "height_over_the_clean_face's_outermost_heavy_atom_ang": 2.0, "binding_energy_eV": {"r²SCAN": 289.96, "HSE06": 289.96, "PBEsol": 289.95}, "shifts": [{"from": "free Hf(OEt)4's C bonded to 3 H and C", "eV": {"r²SCAN": -0.41, "HSE06": -0.43, "PBEsol": -0.44}, "initial-state_part_in_r²SCAN_eV": 0.26, "final-state_part_in_r²SCAN_eV": -0.67}], "in_r²SCAN": {"bader_charge_without_and_with_the_hole_e": [-0.04, -1.12], "species'_gain_of_bader_electrons_with_the_hole": 0.06, "range_of_the_like_atoms'_initial-state_shifts_from_this_one_eV": [-0.03, 0.25], "correction_for_the_hole's_images_already_included_eV": 2.24}}, {"line": "O 1s", "atom": "O5", "which_is": "surface O bonded to H and Si, and to Hf of the species", "atoms_like_it_with_itself": 1, "bond_lengths_ang": {"H": [1.03], "Si": [1.64], "species Hf": [2.42]}, "hydrogen_bonds": ["donated to O, 1.55 Å from the H"], "height_over_the_clean_face's_outermost_heavy_atom_ang": -0.2, "binding_energy_eV": {"r²SCAN": 538.06, "HSE06": 538.06, "PBEsol": 538.0}, "shifts": [{"from": "the substrate's own line", "eV": {"r²SCAN": 0.09, "HSE06": 0.11, "PBEsol": 0.06}, "initial-state_part_in_r²SCAN_eV": 0.26, "final-state_part_in_r²SCAN_eV": -0.17}], "in_r²SCAN": {"bader_charge_without_and_with_the_hole_e": [-1.49, -0.87], "correction_for_the_hole's_images_already_included_eV": 2.1}}, {"line": "O 1s", "atom": "O6", "which_is": "surface O bonded to H and Si, and to Hf of the species", "atoms_like_it_with_itself": 1, "bond_lengths_ang": {"H": [0.97], "Si": [1.66], "species Hf": [2.35]}, "height_over_the_clean_face's_outermost_heavy_atom_ang": 0.0, "binding_energy_eV": {"r²SCAN": 539.26, "HSE06": 539.27, "PBEsol": 539.14}, "shifts": [{"from": "the substrate's own line", "eV": {"r²SCAN": 1.29, "HSE06": 1.32, "PBEsol": 1.2}, "initial-state_part_in_r²SCAN_eV": 1.14, "final-state_part_in_r²SCAN_eV": 0.15}], "in_r²SCAN": {"bader_charge_without_and_with_the_hole_e": [-1.47, -0.9], "correction_for_the_hole's_images_already_included_eV": 2.1}}], "agreement_of_the_functionals": {"shifts_whose_sign_they_agree_on": 6, "shifts_whose_sign_they_disagree_on": 0, "other_shifts_within_0.1_eV_of_zero_in_one_or_more": 1, "their_mean_span": "0.06 eV, or 10% of the shifts' mean size"}, "clean_face's_top_atoms'_binding_energies_in_r²SCAN_eV": ["O bonded to H and Si, 0.3 Å deep: 538.52", "O bonded to 2 Si, 1.3 Å deep: 538.13", "O bonded to 2 Si, 1.9 Å deep: 538.04", "O bonded to 2 Si, 2.9 Å deep: 537.98"], "structure": {"about": "In Å, with z along the outward normal. The atoms with lines are numbered, and the rest of the species and the slab's nearest atoms follow.", "cell_ang": [[12.857, 0.0, 0.0], [-2.052, 12.692, 0.0], [0.0, 0.0, 23.0]], "atoms": ["Hf1 0.00 0.00 0.00", "O2 -0.02 1.94 -0.49", "C3 -3.02 -0.39 1.05", "C4 2.09 2.86 0.36", "O5 -1.41 -0.69 -1.84", "O6 1.69 -0.10 -1.62", "C 0.87 3.05 -0.52", "H 2.71 3.75 0.31", "H 1.79 2.70 1.40", "H 2.69 2.01 0.04", "H 0.31 3.94 -0.21", "H 1.19 3.22 -1.56", "C -0.92 -4.21 0.10", "C -0.08 -3.03 0.55", "O 0.11 -2.10 -0.53", "H -0.44 -4.75 -0.72", "H -1.90 -3.89 -0.24", "H -1.06 -4.92 0.92", "H 0.90 -3.37 0.89", "H -0.57 -2.53 1.39", "C 3.54 -1.10 0.99", "C 2.55 -0.47 1.96", "O 1.35 -0.14 1.33", "H 3.10 -1.99 0.53", "H 3.82 -0.40 0.21", "H 4.45 -1.41 1.51", "H 2.98 0.43 2.40", "H 2.34 -1.16 2.79", "C -3.79 0.68 0.30", "O -1.63 -0.16 0.99", "H -3.58 1.67 0.71", "H -3.50 0.68 -0.76", "H -4.86 0.50 0.36", "H -3.32 -0.41 2.10", "H -3.24 -1.38 0.63", "H 2.17 -0.93 -1.50", "H -1.03 -1.54 -1.41", "Si -1.83 -1.05 -3.39", "H 1.15 -2.94 -1.49", "Si 1.98 0.66 -3.07", "H -1.39 2.64 -1.11", "H -4.41 2.81 -1.57", "O -1.02 -2.40 -3.71", "O 0.66 1.52 -3.39", "O 2.19 -0.48 -4.18", "O 1.92 -3.39 -1.95", "O -2.12 3.17 -1.56", "O -1.39 0.16 -4.37", "O 3.25 1.64 -2.93", "O -3.39 -1.37 -3.59", "O -0.55 4.92 -2.89", "O 1.97 5.01 -3.60", "O -2.21 -4.70 -2.96", "O -4.71 0.84 -3.53", "O -5.30 2.88 -1.93", "O 0.30 -4.61 -3.75", "H 2.92 8.84 -1.35", "O 3.70 5.99 -1.86", "Si -1.79 3.88 -2.96"]}, "run_times": ["the ground state of a slab in VASP, in PBEsol and then r²SCAN and then HSE06, with its answer to a field (145 atoms): 2,150 s on 16 vCPUs (AMD EPYC).", "a core hole of a slab in VASP, in PBEsol and then r²SCAN and then HSE06, 6 runs (145 atoms): 786 to 2,037 s each on 16 vCPUs (AMD EPYC, Intel Xeon)."]}